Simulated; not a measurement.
{"formula": "Eu5Sn2As6", "space_group": "Pbam", "property": "electric field gradients and quadrupole couplings", "method": {"name": "r²SCAN+rVV10", "program": "dft", "known_error": "In our tests on 74 crystals, none a known magnet or with a U, 83 quadrupole couplings lay typically 10% from the measured ones, but small ones can be far off, and in four salts with nearly degenerate d orbitals Fe's Mössbauer splittings were mostly 1.6 to 3 times too large."}, "notes": ["The gradients are for atoms at rest. Vzz is the tensor's principal value of largest size. A coupling is the size of eQVzz/h, for the isotope's tabulated quadrupole moment Q (Stone, IAEA, INDC(NDS)-0833, 2021). A site's number counts its element's sites in the structure's order.", "Spin–orbit coupling is left out, which can move the gradients at and beside Eu and Sn. In our tests it moved some heavy elements' by next to nothing, and Bi's in Bi₂Se₃ by over half.", "We haven't compared a gradient at Eu with measurement, so the known error doesn't cover it.", "The gradients are those of the magnetic state, whose order, uneven filling of the orbitals or slight distortion can give a site a gradient or an asymmetry that the structure's symmetry forbids. Where it makes a site's atoms differ, the largest is given. An NQR line leaves out the hyperfine field of that order, which would split it.", "The remaining notes are on the crystal's structure and ground state.", "r²SCAN can make the volume of a compound of divalent Eu 5% too small."], "caution": "Some of these results are doubtful; see the notes after them.", "structure": {"cell": {"a": 12.089, "b": 13.735, "c": 4.205}, "sites": [["Eu", "2a", 0, 0, 0], ["Eu", "4g", 0.1253, 0.2448, 0], ["Eu", "4g", 0.1305, 0.566, 0], ["Sn", "4h", 0.2094, 0.8927, 0.5], ["As", "4g", 0.125, 0.7982, 0], ["As", "4h", 0.0733, 0.3963, 0.5], ["As", "4h", 0.1689, 0.0824, 0.5]], "relaxed_in": "r²SCAN+rVV10", "starting_structure": "a measured one from the Crystallography Open Database"}, "values": {"sites": {"Eu1": {"Vzz_1e21_V_per_m2": -4.03, "asymmetry": 0.9, "isotope": "151Eu", "quadrupole_coupling_size_MHz": 88.0, "highest_NQR_line_MHz": 23.6}, "Eu2": {"Vzz_1e21_V_per_m2": -3.25, "asymmetry": 0.64, "isotope": "151Eu", "quadrupole_coupling_size_MHz": 71.1, "highest_NQR_line_MHz": 20.0}, "Eu3": {"Vzz_1e21_V_per_m2": 4.36, "asymmetry": 0.42, "isotope": "151Eu", "quadrupole_coupling_size_MHz": 95.2, "highest_NQR_line_MHz": 27.7}, "Sn": {"Vzz_1e21_V_per_m2": -3.18, "asymmetry": 0.18}, "As1": {"Vzz_1e21_V_per_m2": -23.6, "asymmetry": 0.64, "Vzz_axis": "at 88° to its shortest bond (to Sn)", "isotope": "75As", "quadrupole_coupling_size_MHz": 177, "highest_NQR_line_MHz": 94.4}, "As2": {"Vzz_1e21_V_per_m2": 23.5, "asymmetry": 0.05, "Vzz_axis": "towards a neighbouring Sn", "isotope": "75As", "quadrupole_coupling_size_MHz": 177, "highest_NQR_line_MHz": 88.4}, "As3": {"Vzz_1e21_V_per_m2": 22.2, "asymmetry": 0.05, "Vzz_axis": "towards a neighbouring Sn", "isotope": "75As", "quadrupole_coupling_size_MHz": 167, "highest_NQR_line_MHz": 83.4}}}, "ground_state": {"method": "r²SCAN+rVV10", "program": "dft", "energy_above_hull_meV_per_atom": 0, "magnetic_order": "ferromagnetic"}, "notes_on_the_results": {"notes": ["By Löwdin's projections, As1's p orbital along the axis of Vzz holds 1.46 electrons, and the two across it 1.12 each on average; As2's p orbital along the axis of Vzz holds 1.04 electrons, and the two across it 1.38 each on average; As3's p orbital along the axis of Vzz holds 1.06 electrons, and the two across it 1.39 each on average. These counts move charge from anions to cations, so they compare only between sites with like neighbours, and to about 0.03 electron. In our tests such counts followed large changes of a gradient, but not always those of about 10%.", "At Eu1, Eu2, Eu3 and Sn, a coarser mesh of k-points may change the gradient by up to a quarter, or by 0.04 × 10²¹ V/m² where it is small.", "Where the asymmetry is near 1, Vzz's sign and axis say little.", "The remaining notes are on the crystal's structure and ground state.", "r²SCAN puts europium's filled 4f states too high, which often closes a gap, and then makes its magnetic order unreliable. In that functional the crystal's electrons nearly fill whole bands, so the real one may well be a semiconductor.", "Spin–orbit coupling takes the ground state's density of states at the Fermi level from 0.22 to 0.50 per eV per atom.", "r²SCAN+rVV10 can choose the wrong magnetic order in a metal."]}, "run_times": {"this_property": ["r²SCAN+rVV10 single point with electric field gradients, 2 runs (26 atoms, spin-polarised): 4.2 min (84 k-points) and 15 min (162 k-points) on 16 vCPUs (Intel Xeon).", "r²SCAN+rVV10 single point (26 atoms, 144 k-points, spin-polarised): 10 min on 16 vCPUs (Intel Xeon).", "Together these used 7.7 vCPU-hours."]}}